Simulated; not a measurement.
{"formula": "Zr2Cu7", "space_group": "C2/m", "property": "optical response and colour of a metal", "method": {"name": "r²SCAN", "program": "dft", "known_error": "In our tests on 21 metals, its reflectance near 633 nm missed the measured one by 4 percentage points in the median, but by 19 to 28 in copper, TiN and AuAl₂, and in an earlier test by 38 in VN."}, "notes": ["The spectrum is that of independent particles, without local fields or spin–orbit coupling. The free electrons' damping isn't calculated, but taken as 0.1 eV. The transitions between bands are smeared by 0.1 eV, and their lifetimes, which would smooth peaks and dips, are left out.", "A reflectance is a flat surface's at normal incidence, and the colour is that of its mirror reflection in daylight. They and ε are means over polarisations. The film is free-standing and has that mean ε, and the sunlight is AM1.5G. The sphere is far smaller than the wavelength, and a value for a range is a mean over photon energy.", "r²SCAN puts the filled d bands of Cu too high, so any transitions from them begin too low, in a true metal by some tenths of an eV.", "The lowest plasmon is taken as the first energy at which ε₁ rises through zero with an ε₂ under 2, or under 5 if that zero is sharp. The strongest peak of energy loss can lie far higher. Over 8 eV ε₁ often grazes zero, so the plasmon can be many eV wide, and another zero could have counted. Its energy hasn't been tested against measurement."], "values": {"unscreened_plasma_energy_of_free_electrons_eV": 3.61, "least_unscreened_plasma_energy_over_polarisations_eV": 3.19, "polarisation_of_plasmon_and_onset": "in the direction in which the crystal conducts best", "lowest_plasmon_eV": 13.87, "interband_onset_eV": null, "reflectance_percent": {"450 nm": 52, "550 nm": 56, "633 nm": 60, "650 nm": 62}, "permittivity_at_633_nm": {"ε1": -7.0, "ε2": 17}, "interband_ε2": {"0.5 eV": 80, "0.75 eV": 52, "1 eV": 45, "1.25 eV": 45, "1.5 eV": 30, "2 eV": 17, "3 eV": 13, "5 eV": 8.0}, "plasmonic_quality_−ε1/ε2_at_633_nm": 0.4, "colour_CIELAB": {"L*": 80, "a*": 1, "b*": 4, "C*": 4}, "sunlight_absorbed_by_an_opaque_piece_percent": 37, "daylight_through_a_10_nm_film_percent": 26, "width_of_hyperbolic_range_eV": 0.0, "absorption_of_a_small_sphere_in_water_um2_per_um3": {"400 to 700 nm": 17, "700 to 1350 nm": 4.2}, "mean_interband_ε2_from_800_to_2500_nm": 48}, "structure": {"cell": {"a": 4.792, "b": 8.316, "c": 6.463, "beta": 106.06}, "sites": [["Zr", "4i", 0.3959, 0, 0.7319], ["Cu", "2a", 0, 0, 0], ["Cu", "4e", 0.25, 0.25, 0], ["Cu", "8j", 0.1291, 0.1638, 0.3472]], "relaxed_in": "r²SCAN", "starting_structure": "a calculated one, made by putting other elements into a structure from the Materials Project or the Crystallography Open Database and relaxing it with the learned potential PET-OMat"}, "ground_state": {"method": "r²SCAN", "program": "dft", "energy_above_hull_meV_per_atom": 6, "magnetic_order": "none"}, "notes_on_the_results": {"notes": ["The free electrons' plasma energy is 3.61 eV (4.1 at 22° from a, 3.4 along b and 3.2 at 38° from c). The plasmon is given for light polarised in the direction in which the crystal conducts best. That polarisation's ε₁ first rises through zero at 3.39 eV, but with an ε₂ of 11 that is too damped to count as a plasmon. The lowest zero that is sharp, or has little loss, is the plasmon at 13.87 eV.", "For light polarised in the direction in which the crystal conducts best, the ε₂ of the transitions between bands is already over 1 at 0.3 eV, the lowest energy that is looked at, so no onset is given. A clear window, in which it stays under 1 just above the plasmon, is looked for only where the plasmon lies under 5 eV.", "At 633 nm, by axis, ε is −13 + 19i nearly perpendicular to the ab plane, −5.6 + 15i at 8° from a and −2.1 + 19i along b. Depending on the polarisation, the reflectance runs from 55 to 69%, a contrast of 14 points.", "The absorption of a small sphere of it in water has no strong, clear peak between 0.5 and 5 eV, but rises to 65 μm² per μm³ by 5 eV. The sphere's plasmon needs ε₁ near −3.5 and a small ε₂.", "From 3.39 eV to 3.95 eV, ε₁ is negative for one polarisation and positive for another, and that is the widest of several such stretches. But to count as hyperbolic it has to be larger in size than ε₂ in both, and no such range is 0.05 eV wide. Within that stretch it comes nearest at 3.52 eV, where ε is −3.0 + 12i along b and 0.55 + 9.3i nearly perpendicular to the ab plane."]}, "run_times": {"this_property": ["r²SCAN single point with independent-particle optics (9 atoms, 567 k-points, 129 bands, k·p interpolation between the k-points): 77 s on 16 vCPUs (AMD EPYC)."]}}